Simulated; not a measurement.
{"formula": "BiOBr", "space_group": "P4/nmm", "property": "the gap's shift by zero-point motion and by warming, and its slope", "method": {"name": "the gap with temperature, starting from the crystal as relaxed in r²SCAN+rVV10", "program": "VASP 6.6.1; our DFT code; the learned potential PET-OMAD; the learned potential PET-MAD", "settings": {"functional": "r2SCAN"}, "run_in": "r²SCAN", "in_general": "Second-order perturbation theory (Allen, Heine and Cardona, non-adiabatic) shifts the ground state's band edges by PBEsol's or r²SCAN's harmonic phonons, corrected for long polar waves. Thermal expansion comes from a learned potential, which relaxes the crystal itself, and its effect from the ground state's method. Anharmonicity, spin–orbit coupling and excitons are omitted. PBE's zero-point shifts mostly lie within 25% of measured ones (Miglio and others, 2020), and slopes are usually too gentle. A run that names no functional takes r²SCAN where the tool allows that for the crystal, and otherwise PBEsol. In our tests on 15 crystals, r²SCAN's zero-point shifts were 40% over measured ones at the median. PBEsol's shifts are ABINIT's or Quantum ESPRESSO 7.5's, with our own pseudopotentials. r²SCAN's are VASP's, from displaced supercells. Our scripts join the sums and work out α, the expansion, supercells' force constants and, outside ABINIT, the longest waves."}, "structure": {"origin_choice": 2, "cell": {"a": 3.919, "c": 8.161}, "sites": [["Bi", "2c", 0.25, 0.25, 0.1525], ["O", "2a", 0.75, 0.25, 0], ["Br", "2c", 0.25, 0.25, 0.6576]], "relaxed_in": "r²SCAN+rVV10", "starting_structure": "a measured one from the Crystallography Open Database"}, "values": {"zero-point_shift_of_the_gap_with_r²SCAN's_phonons_in_meV": null, "shift_of_the_gap_at_300_K_from_the_static_crystal's_with_r²SCAN's_phonons_in_meV": null, "change_of_the_gap_with_temperature_near_300_K_with_r²SCAN's_phonons_in_meV/K": null, "change_of_the_gap_with_temperature_near_300_K_at_a_fixed_lattice_with_r²SCAN's_phonons_in_meV/K": -0.41, "zero-point_shift_of_the_gap_at_a_fixed_lattice_with_r²SCAN's_phonons_in_meV": -187, "shift_of_the_gap_at_300_K_at_a_fixed_lattice_with_r²SCAN's_phonons_in_meV": -254, "band_gap_at_300_K_with_r²SCAN's_phonons_in_eV": null, "Fröhlich_coupling_α_of_the_more_strongly_coupled_carrier_with_r²SCAN's_phonons": 3.2}, "notes_on_the_results": {"notes": ["The gap with temperature, by the non-adiabatic theory of Allen, Heine and Cardona in VASP, with r²SCAN's electrons and harmonic phonons in the ground state's own cell. Between the ground state's band edges this calculation has a gap of 2.55 eV.", "At a fixed lattice, zero-point motion moves the valence edge (at a point near k = (0.4, 0, 0.5)) by +113 meV and the conduction edge (at Z) by −73, and so the gap by −187. At 300 K these are +174, −80 and −254 meV.", "For comparison, the long-range field of polar phonons alone would bind a hole by 100 meV (α = 3.2, with ⟨√m⟩² = 1.1 electron masses), and an electron by 61 meV (α = 1.9, with ⟨√m⟩² = 0.42 electron masses). That is Fröhlich's αħω, with ε∞ = 6.0, ε₀ = 42.9 and a mean polar phonon of 32 meV. The Born charges and ε∞ are by perturbation theory in our DFT code, with r²SCAN.", "The phonons' mean energy is 24 meV. The atoms' root mean square displacements along one axis at 0 and 300 K are, in pm: O 5.6 and 8.9; Br 4.7 and 10.9; Bi 3.3 and 9.2.", "The crystal distorts, or has imaginary modes at rest or under a slight strain, in the learned potential PET-OMAD, which relaxes the structure in place of DFT. The thermal expansion is left out, since in the learned potential PET-MAD, which relaxes the structure in place of DFT, some modes change so steeply with strain that the approximation fails by 300 K, as it does near a soft mode or in a very anharmonic crystal. Taken at face value it gives a mean linear coefficient of 33.8 × 10⁻⁶/K.", "Without the expansion there are no totals. At a fixed lattice, the gap changes by −0.410 meV/K near 300 K.", "The phonons were calculated in one supercell, of 96 atoms and with one wave vector for its electrons, and interpolated to a mesh of 20×20×12, with a correction for longer polar waves. Halving that mesh moves the shifts at 0 and 300 K by 28 and 11 meV, and the slope by 0.09 meV/K, so they are rough. The sum's broadening, of 20 meV, makes the polar phonons' part of the slope a tenth or two too steep. Spin–orbit coupling is left out, which with Bi can change an edge and its shift."]}, "run_times": {"this_calculation": ["Our DFT code, r²SCAN single point (6 atoms, 128 k-points): 5 s on 4 vCPUs (AMD EPYC).", "Our DFT code, r²SCAN DFPT permittivity and Born charges with their ground state (6 atoms, 128 k-points, 128-point k-mesh for the field's response in a reduced basis): 60 s on 4 vCPUs (AMD EPYC).", "The learned potential PET-OMAD, relaxation and elastic constants (6 atoms): 17 s on 4 vCPUs (AMD EPYC).", "The learned potential PET-MAD, relaxation, and quasi-harmonic phonons in supercells (6-atom unit cell): 2.2 min on 4 vCPUs (AMD EPYC).", "Our DFT code, r²SCAN+rVV10 single point with band energies, 2 runs (6 atoms, 64 k-points): 5 s (bands at 1 k-point) and 5 s (bands at 7 k-points) on 4 vCPUs (AMD EPYC)."]}}